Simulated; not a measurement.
{"material": "amorphous Hf₀.₈Si₀.₂O₁.₇₁N₀.₁₉ on GaN", "family": "amorphous insulators on GaN and silicon carbide", "design": {"channel": "GaN", "host": "Hf", "guest": "Si", "share": 0.2, "nitrogen": 0.1}, "what": "one cell of amorphous Hf₀.₈Si₀.₂O₁.₇₁N₀.₁₉", "formula": "Hf28N6O61Si7", "method": "Quenched from the melt with the learned potential PET-MAD, which also gave the vibrations, and relaxed with its cell in r²SCAN (our DFT code). The gap with vibrations is from one snapshot, so its difference from the gap at rest is noisy. A gap is at Γ. It passes over one filled level for every 20 anions, and up to as many empty ones that are spread over fewer than ten atoms. The optical permittivity is from r²SCAN in VASP.", "check_against_measurements": {"summary": "Barriers for holes were compared with 18 photoemission values from three groups, mostly of simple oxides on GaN. A change of insulator within one group's values was 0.63 eV off, against 1.03 eV for predicting no change, but among the metal oxides alone it was hardly better than predicting no change. Barriers for electrons failed the same check (1.6 eV off, no better than no change), and oxynitrides, the interface's own dipole and the other properties are unchecked.", "properties": {"barrier for holes": {"bar": "missed, with an error in a change of 0.63 eV, where 0.5 was allowed and predicting no change gives 1.03", "least_change_taken_as_resolved": "0.65 eV"}}, "failed": {"barrier for electrons": "an error in a change of 1.63 eV, against a bar of 0.50 and 1.60 for predicting no change"}}, "known_limit": "Against 12 measured cases on GaN and SiC, ten of this method's conduction edges were within about 0.8 eV, as often high as low. MgO's was about 3 eV too low, and that of an oxide of Al and Ti 1.5 eV too high. So a change in the barrier for electrons between insulators was no better than predicting none.", "caveats": ["By our own rule, a cell is partly crystallised if its cations' strongest Bragg peak is over half a perfect crystal's. Glassy ones have 0.15 to 0.4 of it, and some lie between.", "The hybrid's gaps of these glasses can miss those of real films by about 2 eV either way. Silica's is 9.9 eV against a measured 8.9 (Afanas'ev and Stesmans, 2000), and MgO's barriers on GaN are 2.3 eV for holes and 0.1 for electrons, against a measured 1.2 and 2.8 (Supardan and colleagues, 2019)."], "quench_ps": 13.8, "partly_crystallised": false, "density_g_cm3": 7.774, "optical_permittivity_zz": 4.04, "gap_ev": {"r2scan": 4.103, "hse06": 5.068, "dielectric_dependent_pbe0": 5.793, "dielectric_dependent_pbe0_with_vibrations": 5.546}, "cations": {"Hf": {"anions_around": 6.214, "median_bond_angstrom": 2.119}, "Si": {"anions_around": 4.143, "median_bond_angstrom": 1.656}}, "largest_force_left_ev_angstrom": 0.053, "structure_from_learned_potential": {"lattice_angstrom": [[11.073, 0.0, 0.0], [0.0, 11.073, 0.0], [0.0, 0.0, 11.073]], "sites_fractional": [["O", 0.22, 0.5081, 0.5043], ["O", 0.0164, 0.4627, 0.5943], ["Si", 0.5859, 0.7146, 0.2431], ["O", 0.3808, 0.9661, 0.1893], ["Hf", 0.1438, 0.5707, 0.6721], ["O", 0.2306, 0.2262, 0.1054], ["N", 0.7796, 0.533, 0.4634], ["O", 0.5823, 0.3221, 0.492], ["O", 0.3373, 0.4417, 0.0202], ["Si", 0.2827, 0.2489, 0.243], ["Hf", 0.0385, 0.2567, 0.1729], ["Hf", 0.0627, 0.124, 0.7501], ["O", 0.5856, 0.8166, 0.6077], ["O", 0.969, 0.9406, 0.5032], ["Hf", 0.123, 0.8409, 0.433], ["O", 0.6764, 0.6033, 0.2173], ["O", 0.2199, 0.3768, 0.7148], ["Hf", 0.3486, 0.6272, 0.452], ["Si", 0.8413, 0.8668, 0.535], ["O", 0.9145, 0.7101, 0.1852], ["O", 0.4823, 0.7329, 0.1373], ["O", 0.7559, 0.9939, 0.5285], ["O", 0.7514, 0.1544, 0.3726], ["O", 0.7123, 0.6919, 0.892], ["Hf", 0.547, 0.4053, 0.6465], ["O", 0.3128, 0.7942, 0.3826], ["Hf", 0.255, 0.8837, 0.701], ["Hf", 0.9395, 0.5347, 0.0906], ["O", 0.4213, 0.2752, 0.263], ["O", 0.5358, 0.6977, 0.3787], ["O", 0.8698, 0.1376, 0.7023], ["O", 0.5064, 0.0445, 0.4313], ["N", 0.6197, 0.109, 0.7347], ["O", 0.2753, 0.2647, 0.5112], ["Hf", 0.8872, 0.6413, 0.3536], ["Hf", 0.3667, 0.5848, 0.1298], ["O", 0.2149, 0.6498, 0.0831], ["Hf", 0.568, 0.9926, 0.6092], ["Hf", 0.1949, 0.3642, 0.9154], ["Hf", 0.9565, 0.8684, 0.0947], ["Si", 0.2936, 0.2622, 0.6557], ["O", 0.1743, 0.5384, 0.8545], ["Hf", 0.8358, 0.4588, 0.6253], ["N", 0.9361, 0.4766, 0.2668], ["O", 0.8353, 0.3067, 0.526], ["Si", 0.6616, 0.4734, 0.1427], ["Hf", 0.2109, 0.021, 0.1053], ["Hf", 0.7342, 0.97, 0.3224], ["Hf", 0.1584, 0.7153, 0.9268], ["O", 0.8726, 0.8843, 0.9428], ["O", 0.5234, 0.4478, 0.8401], ["O", 0.5572, 0.2734, 0.0053], ["O", 0.8605, 0.253, 0.1651], ["O", 0.0305, 0.6895, 0.4415], ["O", 0.3557, 0.5436, 0.2956], ["O", 0.9801, 0.6779, 0.9772], ["O", 0.5358, 0.4942, 0.0652], ["O", 0.5522, 0.0158, 0.951], ["N", 0.775, 0.7918, 0.4189], ["O", 0.8687, 0.5401, 0.7929], ["O", 0.9857, 0.2429, 0.3649], ["O", 0.2492, 0.1413, 0.7251], ["Hf", 0.8952, 0.1399, 0.5107], ["Hf", 0.6462, 0.6687, 0.529], ["O", 0.056, 0.1989, 0.5805], ["Hf", 0.8778, 0.7407, 0.8298], ["O", 0.8717, 0.9637, 0.2268], ["O", 0.7203, 0.3353, 0.734], ["O", 0.4142, 0.9785, 0.707], ["O", 0.1025, 0.9527, 0.7612], ["O", 0.2478, 0.1173, 0.2996], ["O", 0.4801, 0.5556, 0.5585], ["O", 0.437, 0.2654, 0.6821], ["O", 0.1265, 0.8742, 0.029], ["O", 0.3648, 0.277, 0.8967], ["O", 0.2369, 0.7241, 0.5939], ["O", 0.6472, 0.846, 0.2143], ["O", 0.1454, 0.9137, 0.2768], ["O", 0.7784, 0.1847, 0.9157], ["O", 0.0622, 0.4035, 0.0529], ["Hf", 0.1223, 0.3471, 0.4721], ["Hf", 0.7098, 0.2102, 0.0766], ["O", 0.6261, 0.0749, 0.1859], ["O", 0.6709, 0.5497, 0.6758], ["O", 0.2971, 0.7784, 0.8366], ["N", 0.6615, 0.3513, 0.2361], ["Hf", 0.3387, 0.9765, 0.3719], ["O", 0.3131, 0.0328, 0.9569], ["Hf", 0.7029, 0.5219, 0.8708], ["Hf", 0.5263, 0.9347, 0.0981], ["Si", 0.4632, 0.3784, 0.961], ["Hf", 0.8244, 0.356, 0.3421], ["N", 0.7733, 0.4647, 0.0373], ["O", 0.0547, 0.7084, 0.7547], ["O", 0.18, 0.3426, 0.2926], ["O", 0.0768, 0.2332, 0.8838], ["Hf", 0.5711, 0.2278, 0.3477], ["O", 0.2339, 0.9623, 0.5223], ["O", 0.0425, 0.0871, 0.1122], ["Si", 0.7431, 0.1858, 0.773], ["Hf", 0.4349, 0.1085, 0.8448], ["O", 0.8337, 0.7918, 0.6576]]}, "structure_after_r2scan": {"lattice_angstrom": [[11.379, 0.028, 0.033], [0.028, 10.534, 0.069], [0.033, 0.069, 11.145]], "sites_fractional": [["O", 0.2238, 0.4993, 0.5058], ["O", 0.0207, 0.4612, 0.5946], ["Si", 0.57, 0.7144, 0.2428], ["O", 0.3668, 0.9612, 0.2214], ["Hf", 0.1565, 0.5607, 0.6765], ["O", 0.2287, 0.2188, 0.1105], ["N", 0.7829, 0.5404, 0.4538], ["O", 0.597, 0.3143, 0.4922], ["O", 0.3409, 0.43, 0.0233], ["Si", 0.2698, 0.2469, 0.2498], ["Hf", 0.0262, 0.2616, 0.1759], ["Hf", 0.0597, 0.1107, 0.7539], ["O", 0.5939, 0.8176, 0.6057], ["O", 0.9606, 0.9466, 0.4843], ["Hf", 0.1177, 0.8466, 0.4178], ["O", 0.6619, 0.6023, 0.2177], ["O", 0.2153, 0.3575, 0.7192], ["Hf", 0.3491, 0.6249, 0.4586], ["Si", 0.8371, 0.8706, 0.5269], ["O", 0.9018, 0.7333, 0.1742], ["O", 0.4703, 0.7336, 0.1365], ["O", 0.7587, 0.9999, 0.5554], ["O", 0.7551, 0.1502, 0.3708], ["O", 0.7238, 0.7139, 0.8753], ["Hf", 0.5564, 0.3926, 0.6473], ["O", 0.2993, 0.7997, 0.389], ["Hf", 0.2672, 0.8977, 0.7034], ["Hf", 0.9304, 0.542, 0.0797], ["O", 0.4055, 0.2642, 0.2782], ["O", 0.524, 0.7034, 0.3792], ["O", 0.8755, 0.1403, 0.7112], ["O", 0.5009, 0.0519, 0.4542], ["N", 0.6288, 0.1206, 0.7511], ["O", 0.2674, 0.2446, 0.5125], ["Hf", 0.8884, 0.6521, 0.3405], ["Hf", 0.3592, 0.5803, 0.1315], ["O", 0.215, 0.6539, 0.0809], ["Hf", 0.5773, 0.0009, 0.6185], ["Hf", 0.2013, 0.3508, 0.9226], ["Hf", 0.9567, 0.8943, 0.074], ["Si", 0.2925, 0.2437, 0.6559], ["O", 0.1882, 0.532, 0.8585], ["Hf", 0.8429, 0.4714, 0.6208], ["N", 0.9263, 0.4814, 0.2541], ["O", 0.8319, 0.3125, 0.5277], ["Si", 0.6576, 0.4735, 0.1342], ["Hf", 0.2097, 0.0096, 0.1234], ["Hf", 0.7349, 0.9735, 0.2989], ["Hf", 0.1597, 0.7185, 0.9224], ["O", 0.8992, 0.9127, 0.9111], ["O", 0.5285, 0.4467, 0.8383], ["O", 0.5586, 0.258, 0.998], ["O", 0.8567, 0.2525, 0.1616], ["O", 0.0308, 0.6897, 0.4304], ["O", 0.3535, 0.5426, 0.2979], ["O", 0.9825, 0.6931, 0.9727], ["O", 0.5314, 0.4905, 0.0622], ["O", 0.602, 0.0241, 0.9853], ["N", 0.7724, 0.806, 0.4061], ["O", 0.8687, 0.5436, 0.7935], ["O", 0.9787, 0.2471, 0.3677], ["O", 0.2446, 0.114, 0.7202], ["Hf", 0.8928, 0.1401, 0.5171], ["Hf", 0.6426, 0.6653, 0.5187], ["O", 0.0521, 0.1902, 0.5828], ["Hf", 0.8891, 0.7504, 0.8161], ["O", 0.8155, 0.0003, 0.149], ["O", 0.732, 0.3441, 0.7362], ["O", 0.4348, 0.9825, 0.728], ["O", 0.1026, 0.9325, 0.7559], ["O", 0.2257, 0.1117, 0.3102], ["O", 0.4859, 0.5464, 0.5545], ["O", 0.4316, 0.2627, 0.6703], ["O", 0.1305, 0.8905, 0.0134], ["O", 0.3734, 0.266, 0.893], ["O", 0.2611, 0.7129, 0.6121], ["O", 0.6286, 0.8498, 0.2162], ["O", 0.1157, 0.8949, 0.2527], ["O", 0.7908, 0.196, 0.9225], ["O", 0.0557, 0.4032, 0.0463], ["Hf", 0.1198, 0.3397, 0.4753], ["Hf", 0.7131, 0.1786, 0.0781], ["O", 0.5947, 0.0809, 0.2145], ["O", 0.6743, 0.5544, 0.6672], ["O", 0.2977, 0.7889, 0.843], ["N", 0.6587, 0.3459, 0.2287], ["Hf", 0.3419, 0.993, 0.3964], ["O", 0.3697, 0.0099, 0.9976], ["Hf", 0.7041, 0.5348, 0.8618], ["Hf", 0.5006, 0.9424, 0.1067], ["Si", 0.4681, 0.3756, 0.9597], ["Hf", 0.8156, 0.3593, 0.3419], ["N", 0.7667, 0.4806, 0.0311], ["O", 0.0581, 0.6934, 0.7515], ["O", 0.1708, 0.3484, 0.2927], ["O", 0.0932, 0.2078, 0.8937], ["Hf", 0.5646, 0.2285, 0.3418], ["O", 0.2222, 0.9626, 0.5256], ["O", 0.0385, 0.0801, 0.1242], ["Si", 0.7557, 0.1926, 0.7828], ["Hf", 0.4797, 0.1065, 0.8708], ["O", 0.8479, 0.7748, 0.638]]}, "run_times": ["r²SCAN and HSE06 on the channel's crystal in our DFT code (4 atoms): 11 s on 16 vCPUs (Intel Xeon).", "melt, quench and vibrations of the glass with PET-MAD, 6 runs (102 atoms): 1,653 to 2,771 s each on 4 vCPUs (AMD EPYC).", "r²SCAN relaxation of the glass in our DFT code, 6 runs (102 atoms): 158 to 763 s each on 16 vCPUs (AMD EPYC, Intel Xeon).", "levels of the glass in our DFT code, once with HSE06 and twice with dielectric-dependent PBE0, 6 runs (102 atoms): 410 to 1,127 s each on 16 vCPUs (AMD EPYC, Intel Xeon).", "melt and quench of the insulator on the channel with PET-MAD, 10 runs (287 atoms): 682 to 1,958 s each on 16 vCPUs (AMD EPYC, Intel Xeon).", "r²SCAN relaxation of the stack in our DFT code, 10 runs (377 atoms): 469 to 1,076 s each on 16 vCPUs (AMD EPYC, Intel Xeon)."]}